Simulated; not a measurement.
{"material": "monolayer MoSSe (Se side down) on Pd(100)", "family": "contacts to monolayer semiconductors", "design": {"channel": "Se-down-MoSSe", "contact": "Pd", "face": "(100)"}, "system": "monolayer MoSSe (Se side down) on Pd(100)", "channel": "MoSSe (Se side down)", "contact": "Pd", "contact_structure": "fcc", "contact_face": "(100)", "method": "One unstrained sheet on a slab of the contact, relaxed in r²SCAN+rVV10 by our DFT code, with 0.1 eV of Gaussian smearing, from a structure that the learned potential PET-MAD had chosen and relaxed. The free sheet's HSE06 band edges, with spin–orbit shifts from r²SCAN in VASP, are placed by the electrostatic potential at the sheet's innermost atoms. The values are the cells' weighted mean.", "check_against_measurements": {"summary": "Against published spectra of 18 monolayers on clean conductors (such as those of Bruix et al.), hole barriers were 0.20 eV off (root mean square, and 0.64 at worst), and the change from one channel to another 0.13 eV off, while three monolayer transistors' electron barriers (Xing et al. and Liu et al.) were 0.16 to 0.63 eV under the calculated ones. The change from one contact to another is much less sure: in those spectra it was 0.23 eV off, no better than predicting no change (0.20), and in devices, mostly of thicker flakes that were calculated as one sheet, it was 0.34 eV off against 0.42, a gain that rests on one laboratory's series, with only 5 of 14 large calculated changes measured at half their size or more. One more measured contact gave no result, as its relaxation didn't settle. A later comparison, with one spectrum each of MoSSe, WSSe, PtTe₂, phosphorene, arsenene and PbI₂ (such as that of Sakano et al.), was worse: their hole barriers were 0.38 eV off (0.73 for phosphorene), and a change of channel 0.41 eV, against 0.73 for predicting none. Beyond those, only the dichalcogenides of Mo and W, PtSe₂, InSe and GaSe were compared. The other properties, the metallic compounds and most of the other contacts weren't.", "properties": {"electron barrier": {"bar": "missed, with an error of 0.23 eV in a change of contact in spectra, against 0.20 for predicting no change, though it met the bar in devices and, over all the spectra, for a change of channel", "least_change_taken_as_resolved": "0.45 eV"}, "hole barrier": {"bar": "missed, with an error of 0.23 eV in a change of contact in spectra, against 0.20 for predicting no change, though it met the bar in devices and, over all the spectra, for a change of channel", "least_change_taken_as_resolved": "0.45 eV"}}, "failed": {"a barrier's change between two contacts, against spectra": "an error in a change of 0.23 eV, against a bar of 0.40 and 0.20 for predicting no change, though it beat that against devices"}}, "limits": "This is an ideal, clean and static contact to an undoped sheet, unlike a metal that is evaporated straight onto one. The free sheet's edges are moved rigidly, which leaves out the contact's screening of the gap and the mixing of their states. Barriers read from transistors can be far lower. Only pure Fe, Co and Ni have spin, and no charge density wave is looked for. The sheet can shift one thin slab's work function by up to about 0.3 eV.", "notes": ["its edges are moved with the potential at its middle, so once carriers enter a band that lies on one side, the barriers can be off by about 0.3 eV"], "caution": "Some of these results are doubtful; see the notes after them.", "definitions": "The electron barrier is the sheet's conduction edge less the Fermi level, and the hole barrier the Fermi level less its valence edge. The spacing is between the two facing planes of atoms. The work of separation parts the two without letting either relax.", "free_sheet": {"structure": "Janus 2H", "lattice_A": [3.237, 3.237], "ionisation_energy_eV": 5.588, "electron_affinity_eV": 3.641}, "values": {"electron_barrier_eV": 1.135, "hole_barrier_eV": 0.812, "work_function_of_slab_underside_eV": 5.165, "vacuum_level_change_on_adding_sheet_eV": 0.29, "rigid_work_of_separation_J_per_m2": 1.488, "spacing_between_outer_planes_A": 2.375}, "cells": [{"contact_thickness": "5 planes", "contact_strains": [0.0192, -0.0193], "area_A2": 45.36, "weight": 0.5, "values": {"electron_barrier_eV": 1.129, "hole_barrier_eV": 0.818, "work_function_of_slab_underside_eV": 5.162, "vacuum_level_change_on_adding_sheet_eV": 0.288, "rigid_work_of_separation_J_per_m2": 1.475, "spacing_between_outer_planes_A": 2.379}, "largest_force_eV_per_A": 0.024, "structure_from_learned_potential": {"cell_A": [[0.0, 5.606, 0.0], [-8.092, -2.803, 0.0], [0.0, 0.0, 27.443]], "symbols": ["Mo", "S", "Se", "Mo", "S", "Se", "Mo", "S", "Se", "Mo", "S", "Se", "Mo", "S", "Se", "Pd", "Pd", "Pd", "Pd", "Pd", "Pd", "Pd", "Pd", "Pd", "Pd", "Pd", "Pd", "Pd", "Pd", "Pd", "Pd", "Pd", "Pd", "Pd", "Pd", "Pd", "Pd", "Pd", "Pd", "Pd", "Pd", "Pd", "Pd", "Pd", "Pd"], "positions_A": [[-14.034, 1.008, 18.911], [-14.039, 2.882, 20.442], [-14.032, 2.873, 17.227], [-10.802, 1.002, 18.909], [-10.802, 2.878, 20.443], [-10.801, 2.878, 17.248], [-12.42, 3.825, 18.912], [-12.42, 5.689, 20.442], [-12.422, 5.664, 17.18], [-7.57, 1.008, 18.91], [-7.566, 2.881, 20.442], [-7.571, 2.873, 17.228], [-9.183, 3.825, 18.912], [-9.185, 5.689, 20.442], [-9.182, 5.663, 17.178], [0.005, -0.007, 14.833], [-2.697, -0.003, 14.833], [-5.399, -0.008, 14.834], [-0.008, 2.796, 14.85], [-2.699, 2.8, 14.877], [-5.388, 2.796, 14.846], [-6.743, 1.402, 12.866], [-1.349, 4.204, 12.866], [-4.046, 4.204, 12.866], [-6.743, -1.402, 12.866], [-1.349, 1.402, 12.866], [-4.046, 1.402, 12.866], [-5.394, 0.0, 10.9], [0.0, 2.803, 10.9], [-2.697, 2.803, 10.9], [-5.394, 2.803, 10.9], [0.0, 0.0, 10.9], [-2.697, 0.0, 10.9], [-4.046, -1.402, 8.938], [-6.743, -1.402, 8.938], [-1.349, 1.402, 8.938], [-4.046, 1.402, 8.938], [-6.743, 1.402, 8.938], [-1.349, 4.204, 8.938], [-2.697, 2.803, 7.0], [-5.394, 2.803, 7.0], [0.0, 0.0, 7.0], [-2.697, 0.0, 7.0], [-5.394, 0.0, 7.0], [0.0, 2.803, 7.0]]}, "structure_after_dft": {"cell_A": [[0.0, 5.606, 0.0], [-8.092, -2.803, 0.0], [0.0, 0.0, 27.443]], "symbols": ["Mo", "S", "Se", "Mo", "S", "Se", "Mo", "S", "Se", "Mo", "S", "Se", "Mo", "S", "Se", "Pd", "Pd", "Pd", "Pd", "Pd", "Pd", "Pd", "Pd", "Pd", "Pd", "Pd", "Pd", "Pd", "Pd", "Pd", "Pd", "Pd", "Pd", "Pd", "Pd", "Pd", "Pd", "Pd", "Pd", "Pd", "Pd", "Pd", "Pd", "Pd", "Pd"], "positions_A": [[-14.036, 1.008, 18.905], [-14.041, 2.881, 20.424], [-14.031, 2.874, 17.213], [-10.803, 1.003, 18.903], [-10.803, 2.879, 20.424], [-10.803, 2.878, 17.23], [-12.423, 3.822, 18.908], [-12.42, 5.688, 20.426], [-12.425, 5.668, 17.176], [-7.57, 1.008, 18.905], [-7.566, 2.88, 20.424], [-7.574, 2.874, 17.214], [-9.183, 3.822, 18.908], [-9.186, 5.688, 20.426], [-9.182, 5.668, 17.174], [0.0, -0.008, 14.814], [-2.698, -0.009, 14.814], [-5.395, -0.009, 14.814], [-0.004, 2.797, 14.823], [-2.697, 2.798, 14.843], [-5.39, 2.796, 14.823], [-6.743, 1.402, 12.844], [-1.349, 4.204, 12.844], [-4.046, 4.204, 12.844], [-6.743, -1.402, 12.844], [-1.349, 1.402, 12.844], [-4.046, 1.402, 12.844], [-5.394, 0.0, 10.9], [0.0, 2.803, 10.9], [-2.697, 2.803, 10.9], [-5.394, 2.803, 10.9], [0.0, 0.0, 10.9], [-2.697, 0.0, 10.9], [-4.046, -1.402, 8.965], [-6.743, -1.402, 8.965], [-1.349, 1.402, 8.965], [-4.046, 1.402, 8.965], [-6.743, 1.402, 8.965], [-1.349, 4.204, 8.965], [-2.697, 2.803, 7.04], [-5.394, 2.803, 7.04], [0.0, 0.0, 7.04], [-2.697, 0.0, 7.04], [-5.394, 0.0, 7.04], [0.0, 2.803, 7.04]]}}, {"contact_thickness": "6 planes", "contact_strains": [0.0192, -0.0193], "area_A2": 45.36, "weight": 0.5, "values": {"electron_barrier_eV": 1.142, "hole_barrier_eV": 0.806, "work_function_of_slab_underside_eV": 5.169, "vacuum_level_change_on_adding_sheet_eV": 0.292, "rigid_work_of_separation_J_per_m2": 1.501, "spacing_between_outer_planes_A": 2.37}, "largest_force_eV_per_A": 0.022, "structure_from_learned_potential": {"cell_A": [[0.0, 5.606, 0.0], [-8.092, -2.803, 0.0], [0.0, 0.0, 29.406]], "symbols": ["Mo", "S", "Se", "Mo", "S", "Se", "Mo", "S", "Se", "Mo", "S", "Se", "Mo", "S", "Se", "Pd", "Pd", "Pd", "Pd", "Pd", "Pd", "Pd", "Pd", "Pd", "Pd", "Pd", "Pd", "Pd", "Pd", "Pd", "Pd", "Pd", "Pd", "Pd", "Pd", "Pd", "Pd", "Pd", "Pd", "Pd", "Pd", "Pd", "Pd", "Pd", "Pd", "Pd", "Pd", "Pd", "Pd", "Pd", "Pd"], "positions_A": [[-12.374, 1.024, 20.875], [-12.374, 2.887, 22.405], [-12.376, 2.861, 19.14], [-9.137, 1.023, 20.875], [-9.139, 2.887, 22.405], [-9.135, 2.862, 19.145], [-10.757, 3.806, 20.872], [-10.757, 5.682, 22.406], [-10.756, 5.682, 19.211], [-5.896, 1.008, 20.873], [-5.901, 2.882, 22.405], [-5.895, 2.875, 19.193], [-7.524, 3.813, 20.873], [-7.52, 5.686, 22.405], [-7.526, 5.677, 19.188], [-0.008, -0.006, 16.81], [-2.699, -0.004, 16.839], [-5.388, -0.006, 16.811], [0.006, 2.797, 16.796], [-2.696, 2.799, 16.795], [-5.399, 2.796, 16.797], [-6.743, 1.402, 14.83], [-1.349, 4.204, 14.83], [-4.046, 4.204, 14.83], [-6.743, -1.402, 14.83], [-1.349, 1.402, 14.83], [-4.046, 1.402, 14.83], [-5.394, 0.0, 12.862], [0.0, 2.803, 12.862], [-2.697, 2.803, 12.862], [-5.394, 2.803, 12.862], [0.0, 0.0, 12.862], [-2.697, 0.0, 12.862], [-4.046, -1.402, 10.898], [-6.743, -1.402, 10.898], [-1.349, 1.402, 10.898], [-4.046, 1.402, 10.898], [-6.743, 1.402, 10.898], [-1.349, 4.204, 10.898], [-2.697, 2.803, 8.938], [-5.394, 2.803, 8.938], [0.0, 0.0, 8.938], [-2.697, 0.0, 8.938], [-5.394, 0.0, 8.938], [0.0, 2.803, 8.938], [-1.349, 1.402, 7.0], [-4.046, 1.402, 7.0], [-6.743, 1.402, 7.0], [-1.349, 4.204, 7.0], [-4.046, -1.402, 7.0], [-6.743, -1.402, 7.0]]}, "structure_after_dft": {"cell_A": [[0.0, 5.606, 0.0], [-8.092, -2.803, 0.0], [0.0, 0.0, 29.406]], "symbols": ["Mo", "S", "Se", "Mo", "S", "Se", "Mo", "S", "Se", "Mo", "S", "Se", "Mo", "S", "Se", "Pd", "Pd", "Pd", "Pd", "Pd", "Pd", "Pd", "Pd", "Pd", "Pd", "Pd", "Pd", "Pd", "Pd", "Pd", "Pd", "Pd", "Pd", "Pd", "Pd", "Pd", "Pd", "Pd", "Pd", "Pd", "Pd", "Pd", "Pd", "Pd", "Pd", "Pd", "Pd", "Pd", "Pd", "Pd", "Pd"], "positions_A": [[-12.376, 1.016, 20.858], [-12.374, 2.88, 22.376], [-12.377, 2.859, 19.122], [-9.136, 1.015, 20.858], [-9.14, 2.88, 22.376], [-9.135, 2.86, 19.126], [-10.757, 3.802, 20.854], [-10.757, 5.678, 22.374], [-10.757, 5.675, 19.182], [-5.898, 1.003, 20.855], [-5.902, 2.876, 22.374], [-5.894, 2.869, 19.166], [-7.524, 3.808, 20.856], [-7.519, 5.68, 22.375], [-7.527, 5.67, 19.162], [-0.002, -0.006, 16.781], [-2.698, -0.006, 16.804], [-5.393, -0.006, 16.785], [-0.001, 2.797, 16.773], [-2.697, 2.794, 16.771], [-5.392, 2.793, 16.772], [-6.743, 1.402, 14.801], [-1.349, 4.204, 14.801], [-4.046, 4.204, 14.801], [-6.743, -1.402, 14.801], [-1.349, 1.402, 14.801], [-4.046, 1.402, 14.801], [-5.394, 0.0, 12.853], [0.0, 2.803, 12.853], [-2.697, 2.803, 12.853], [-5.394, 2.803, 12.853], [0.0, 0.0, 12.853], [-2.697, 0.0, 12.853], [-4.046, -1.402, 10.914], [-6.743, -1.402, 10.914], [-1.349, 1.402, 10.914], [-4.046, 1.402, 10.914], [-6.743, 1.402, 10.914], [-1.349, 4.204, 10.914], [-2.697, 2.803, 8.983], [-5.394, 2.803, 8.983], [0.0, 0.0, 8.983], [-2.697, 0.0, 8.983], [-5.394, 0.0, 8.983], [0.0, 2.803, 8.983], [-1.349, 1.402, 7.054], [-4.046, 1.402, 7.054], [-6.743, 1.402, 7.054], [-1.349, 4.204, 7.054], [-4.046, -1.402, 7.054], [-6.743, -1.402, 7.054]]}}], "notes_on_the_results": {"notes": ["the sheet is polar, so its ionisation energy and affinity are those of the side that faces the contact; on the free sheet's far side the vacuum level differs from that side's by +0.74 eV, in r²SCAN", "the sheet is chemically bound, by over 1 J/m², so mixed states may lie in its gap, and the barriers only say where the free sheet's edges would lie"]}, "run_times": ["starting structure from the learned potential PET-MAD, 2 runs (45 to 51 atoms): 24 to 36 s each on 16 vCPUs (AMD EPYC).", "r²SCAN+rVV10 relaxation in our DFT code, 2 runs (45 to 51 atoms): 136 to 256 s each on 16 vCPUs (AMD EPYC).", "r²SCAN+rVV10 single point in our DFT code, 2 runs (45 to 51 atoms): 128 to 158 s each on 16 vCPUs (AMD EPYC).", "r²SCAN+rVV10 single points on the whole and its two parts in our DFT code, 2 runs (45 to 51 atoms): 102 to 125 s each on 16 vCPUs (AMD EPYC)."]}